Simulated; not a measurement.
{"material": "WTeSe on PtS₂", "family": "stacked monolayers of transition-metal dichalcogenides", "design": {"first": "PtS2", "second": "WTeSe"}, "what": "The band offsets of one monolayer on another. The barrier for an electron is the second sheet's conduction edge less the first's, and for a hole the first's valence edge less the second's. Where a sheet's two faces are of different elements, the one named last faces the other sheet. A polar sheet's free structure may be given either way up. No sheet's stability was tested. Structures are Cartesian, in Å.", "method": "Each free sheet is relaxed in r²SCAN+rVV10 within its structure type, after a rough relaxation in PBEsol. Its band edges against the vacuum are HSE06's, with r²SCAN's shift by spin–orbit coupling. A slightly strained common cell, relaxed in r²SCAN+rVV10, adds the dipole that joining makes. It stands for a twisted or incommensurate stack, on which the spacing and binding depend. The sheets' mixing of states and screening of each other are left out, as are excitons, and an alloy is one ordered cell. All is in VASP, without spin polarisation.", "check_against_measurements": {"summary": "Five measured barriers for electrons, all between dichalcogenides of Mo, W or Pt, were missed by 0.07 eV on average, and the difference between two that share a sheet by 0.13 eV, against 0.29 for predicting no change. Three are differences of excitons' energies that neglect their binding, so are probably too small (Baranowski 2017, Catanzaro 2023, Zhao 2024), one is converted from a valence offset (Li 2021, with Goryca 2019's gaps), and the only one from tunnelling spectra was missed by 0.26 eV (Zhang 2025). No polar sheet, no sheet of Zr, Hf or Pd, and no gap or binding energy was checked.", "properties": {"barrier for electrons": {"bar": "missed, with only five measured junctions and four independent changes, where it asks for six of each (their error in a change was 0.13 eV, against 0.29 for predicting none)", "least_change_taken_as_resolved": "0.3 eV"}}, "failed": {"barrier for holes": "an error in a change of 1.12 eV, against a bar of 0.35 and 1.07 for predicting no change, mostly through three doubtful measurements among nine"}}, "first": {"name": "PtS2", "formula": "PtS2", "structure_type": "octahedra, like CdI₂", "edges_against_the_facing_vacuum_eV": {"r2SCAN": {"valence": -6.638, "conduction": -4.574}, "HSE06": {"valence": -7.033, "conduction": -4.344}, "HSE06_with_spin_orbit_shift": {"valence": -6.944, "conduction": -4.323}}, "edges_in_this_cell's_zone": ["0.49 Å⁻¹ from Γ", "0.46 Å⁻¹ from Γ"], "gap_eV": 2.621, "least_direct_gap_eV": 2.742, "vacuum_rise_from_far_to_facing_side_eV": -0.0, "before_relaxing": {"symbols": ["S", "Pt", "S"], "cell": [[3.4463, 0.0, 0.0], [-1.72315, 2.984583, 0.0], [0.0, 0.0, 16.719636]], "positions": [[-0.0, 1.989722, 7.0], [0.0, 0.0, 8.359818], [1.72315, 0.994861, 9.719636]]}, "relaxed": {"symbols": ["S", "Pt", "S"], "cell": [[3.526141, 0.0, 0.0], [-1.76307, 3.053728, 0.0], [0.0, 0.0, 16.491463]], "positions": [[-0.0, 2.035818, 7.0], [-0.0, 0.0, 8.245732], [1.76307, 1.017909, 9.491463]]}}, "second": {"name": "WTeSe", "formula": "WTeSe", "structure_type": "trigonal prisms, like MoS₂", "edges_against_the_facing_vacuum_eV": {"r2SCAN": {"valence": -5.487, "conduction": -4.011}, "HSE06": {"valence": -5.675, "conduction": -3.876}, "HSE06_with_spin_orbit_shift": {"valence": -5.42, "conduction": -3.926}}, "edges_in_this_cell's_zone": ["K", "K"], "gap_eV": 1.493, "least_direct_gap_eV": 1.493, "vacuum_rise_from_far_to_facing_side_eV": 0.772, "before_relaxing": {"symbols": ["Se", "W", "Te"], "cell": [[3.3667, 0.0, 0.0], [-1.68335, 2.915648, 0.0], [0.0, 0.0, 17.626594]], "positions": [[-0.0, 1.943765, 7.0], [0.0, 0.0, 8.681272], [-0.0, 1.943765, 10.626594]]}, "relaxed": {"symbols": ["Se", "W", "Te"], "cell": [[3.420132, 0.0, 0.0], [-1.710066, 2.961921, 0.0], [0.0, 0.0, 17.471381]], "positions": [[-0.0, 1.974614, 7.0], [-0.0, 0.0, 8.614194], [-0.0, 1.974614, 10.471381]]}}, "alignment": "type II, with electrons in PtS₂ and holes in WTeSe, 1.16 eV apart", "barriers_from_first_into_second_eV": {"electron": 0.337, "hole": -1.464}, "stack": {"principal_strains": [[-0.0149, -0.0149], [0.0156, 0.0156]], "spacing_A": 3.412, "rigid_binding_meV_per_A2": 16.12, "rise_of_second_sheet_by_the_dipole_eV": -0.06, "before_relaxing": {"symbols": ["S", "Pt", "S", "S", "Pt", "S", "S", "Pt", "S", "S", "Pt", "S", "S", "Pt", "S", "S", "Pt", "S", "S", "Pt", "S", "Se", "W", "Te", "Se", "W", "Te", "Se", "W", "Te", "Se", "W", "Te", "Se", "W", "Te", "Se", "W", "Te", "Se", "W", "Te"], "cell": [[9.190125, 0.0, 0.0], [4.595062, 7.958883, 0.0], [0.0, 0.0, 23.301844]], "positions": [[9.190125, 5.305922, 7.0], [7.87725, 6.821899, 8.245732], [7.220813, 4.926928, 9.491463], [3.282187, 4.168939, 7.0], [11.159437, 5.684916, 8.245732], [10.503, 3.789945, 9.491463], [6.564375, 3.031956, 7.0], [5.2515, 4.547933, 8.245732], [4.595063, 2.652962, 9.491463], [9.846562, 1.894973, 7.0], [8.533687, 3.41095, 8.245732], [7.87725, 1.515978, 9.491463], [3.938625, 0.75799, 7.0], [2.62575, 2.273966, 8.245732], [1.969313, 0.378995, 9.491463], [11.815875, 7.579889, 7.0], [5.907938, 1.136983, 8.245732], [9.846562, 7.200894, 9.491463], [5.907937, 6.442906, 7.0], [0.0, 0.0, 8.245732], [3.938625, 6.063911, 9.491463], [9.500125, 5.475922, 12.830463], [10.813, 6.991899, 14.444657], [9.500125, 5.475922, 16.301844], [8.843688, 2.064972, 12.830463], [10.156562, 3.58095, 14.444657], [8.843688, 2.064972, 16.301844], [6.217937, 4.338938, 12.830463], [7.530812, 5.854916, 14.444657], [6.217937, 4.338938, 16.301844], [5.5615, 0.927989, 12.830463], [6.874375, 2.443966, 14.444657], [5.5615, 0.927989, 16.301844], [2.93575, 3.201955, 12.830463], [4.248625, 4.717933, 14.444657], [2.93575, 3.201955, 16.301844], [6.874375, 7.749888, 12.830463], [3.592187, 1.306983, 14.444657], [6.874375, 7.749888, 16.301844], [12.782312, 6.612905, 12.830463], [0.31, 0.17, 14.444657], [12.782312, 6.612905, 16.301844]]}, "relaxed": {"symbols": ["S", "Pt", "S", "S", "Pt", "S", "S", "Pt", "S", "S", "Pt", "S", "S", "Pt", "S", "S", "Pt", "S", "S", "Pt", "S", "Se", "W", "Te", "Se", "W", "Te", "Se", "W", "Te", "Se", "W", "Te", "Se", "W", "Te", "Se", "W", "Te", "Se", "W", "Te"], "cell": [[9.190125, 0.0, 0.0], [4.595062, 7.958883, 0.0], [0.0, 0.0, 23.395019]], "positions": [[9.189636, 5.305549, 7.002337], [7.878301, 6.822438, 8.27784], [7.224187, 4.929773, 9.552556], [3.283, 4.170384, 7.001117], [11.15866, 5.68387, 8.27885], [10.501829, 3.78873, 9.557418], [6.565738, 3.03071, 7.000211], [5.252934, 4.547417, 8.275996], [4.596684, 2.652322, 9.554626], [9.846438, 1.895351, 7.001569], [8.533764, 3.411308, 8.279065], [7.871224, 1.513738, 9.551439], [3.937463, 0.758789, 7.0], [2.625276, 2.275362, 8.276698], [1.967597, 0.384346, 9.545499], [11.814826, 7.578595, 7.000839], [5.907465, 1.136292, 8.27609], [9.847521, 7.202507, 9.55601], [5.908602, 6.443121, 7.00123], [-0.000788, 4.8e-05, 8.274404], [3.941578, 6.058311, 9.545428], [9.499542, 5.474191, 12.958121], [10.810843, 6.992962, 14.558884], [9.500276, 5.475845, 16.394122], [8.84894, 2.068336, 12.963997], [10.157422, 3.581377, 14.559454], [8.843278, 2.064837, 16.3949], [6.213653, 4.337036, 12.963636], [7.531457, 5.852001, 14.559892], [6.21777, 4.338814, 16.394806], [5.562639, 0.929088, 12.958756], [6.874072, 2.443872, 14.558066], [5.561384, 0.928168, 16.394139], [2.934906, 3.202109, 12.959516], [4.247562, 4.717652, 14.559137], [2.935982, 3.201905, 16.394363], [6.877673, 7.743678, 12.970751], [3.593592, 1.307665, 14.558357], [6.874342, 7.749884, 16.395019], [12.779316, 6.61792, 12.970283], [0.310043, 0.171325, 14.560208], [12.782183, 6.612994, 16.394982]]}}, "run_times": ["r²SCAN+rVV10 relaxation of a free sheet in VASP, on 9×9 k-points, 2 runs (3 atoms): 196 to 325 s each on 16 vCPUs (Intel Xeon).", "r²SCAN and HSE06 bands of a free sheet in VASP, on 18×18 k-points, 2 runs (3 atoms): 241 to 285 s each on 16 vCPUs (AMD EPYC, Intel Xeon).", "r²SCAN bands of a free sheet with spin–orbit coupling in VASP, on 36×36 k-points, 2 runs (3 atoms): 313 to 333 s each on 16 vCPUs (AMD EPYC).", "r²SCAN+rVV10 search for the stack's spacing in VASP, on 3×3 k-points (42 atoms): 1,953 s on 16 vCPUs (AMD EPYC).", "r²SCAN+rVV10 relaxation of the stack in VASP, on 3×3 k-points (42 atoms): 1,796 s on 16 vCPUs (AMD EPYC).", "r²SCAN+rVV10 energy and dipole of the stack in VASP, on 3×3 k-points (42 atoms): 628 s on 16 vCPUs (AMD EPYC).", "r²SCAN+rVV10 energy and dipole of the stack's lower sheet in VASP, on 3×3 k-points (21 atoms): 364 s on 16 vCPUs (Intel Xeon).", "r²SCAN+rVV10 energy and dipole of the stack's upper sheet in VASP, on 3×3 k-points (21 atoms): 531 s on 16 vCPUs (Intel Xeon)."]}